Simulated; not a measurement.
{"formula": "CuMgPu2O8", "space_group": "Cmmm", "property": "magnetic ground state among collinear orders", "method": {"name": "r²SCAN+U (U = 1 eV on Pu)", "program": "dft", "known_error": "Our tests don't give its error for the magnetic order of a compound of Np or Pu, and it can choose the wrong order, or give one to a crystal that really has none."}, "notes": ["The moments are spins alone, and a site's is that within a sphere whose radius is about 0.4 of its atom's shortest bond.", "A label such as O1 counts that element's sites, in the structure's order.", "The values with spin–orbit coupling rest on a further run, with no atom moved and the spins started along c. All the others leave it out. A small change in an actinide's spin doesn't show that the coupling matters little.", "The moments on plutonium are the spins alone, without the orbital moment, which opposes the spin and is usually as large or larger. The real moments on plutonium, and their order, may be quite different, or they may vanish."], "caution": "Some of these results are doubtful; see the notes after them.", "structure": {"cell": {"a": 6.47, "b": 6.458, "c": 6.966}, "sites": [["Cu", "2a", 0, 0, 0], ["Mg", "2d", 0, 0, 0.5], ["Pu", "4l", 0, 0.5, 0.2507], ["O", "4i", 0, 0.2934, 0], ["O", "4j", 0, 0.3032, 0.5], ["O", "8o", 0.208, 0, 0.2528]], "relaxed_in": "r²SCAN+U (U = 1 eV on Pu)", "starting_structure": "a calculated one from the Alexandria database"}, "values": {"magnetic_order": "antiferromagnetic", "kind_of_order_is_decided_in_this_method": true, "net_moment_μB_per_formula_unit": 0.0, "site_moments_μB": {"Cu": [0.62, -0.62], "Pu": [1.95, -1.95], "O1": [0.13, -0.13], "O2": [0.07, -0.07], "O3": [0.11, -0.11]}, "with_spin_orbit": {"sizes_of_spin_moments_μB": {"Cu": 0.62, "Pu": 1.78}}, "without_it_on_the_same_k_points": {"sizes_of_spin_moments_μB": {"Cu": 0.62, "Pu": 1.95}}, "list_of_orders": [{"order": "the ground state's order (spins opposed in none of the Pu–Pu pairs at 3.47 Å, none at 3.49 Å, half of the Cu–Pu pairs at 3.68 Å, all of the Cu–Cu pairs at 4.54 Å and all at 4.61 Å)", "energy_meV_per_magnetic_atom": -12.1}, {"order": "spins opposed in none of the Pu–Pu pairs at 3.47 Å, none at 3.49 Å, half of the Cu–Pu pairs at 3.68 Å, none of the Cu–Cu pairs at 4.54 Å and all at 4.61 Å", "energy_meV_per_magnetic_atom": -7.3}, {"order": "spins opposed in none of the Pu–Pu pairs at 3.47 Å, none at 3.49 Å, half of the Cu–Pu pairs at 3.68 Å, all of the Cu–Cu pairs at 4.54 Å and none at 4.61 Å", "energy_meV_per_magnetic_atom": -5.3}, {"order": "Cu opposed to Pu (spins opposed in none of the Pu–Pu pairs at 3.47 Å, none at 3.49 Å, all of the Cu–Pu pairs at 3.68 Å, none of the Cu–Cu pairs at 4.54 Å and none at 4.61 Å)", "energy_meV_per_magnetic_atom": -3.9}, {"order": "parallel spins", "energy_meV_per_magnetic_atom": 0}, {"order": "spins opposed in all of the Pu–Pu pairs at 3.47 Å, none at 3.49 Å, half of the Cu–Pu pairs at 3.68 Å, all of the Cu–Cu pairs at 4.54 Å and all at 4.61 Å", "energy_meV_per_magnetic_atom": 7.2}]}, "ground_state": {"method": "r²SCAN+U", "program": "dft", "energy_above_hull_meV_per_atom": 121}, "notes_on_the_results": {"notes": ["By their coarse meshes of k-points, the list's energies can be several meV off.", "Spins are parallel out to 3.49 Å, and opposed in half of the Cu–Pu pairs at 3.67 Å and in all of the Cu–Cu pairs at 4.57 Å. The spins form alternating (010) layers, 3.2 Å apart.", "This is the lowest state found from 18 collinear starts. The list's distances and energies, per Cu or Pu atom, are from rougher runs with fewer k-points, on the structure relaxed from parallel spins. With the two compared states relaxed and with the full k-points, this state lies 12.9 meV per Cu or Pu atom below parallel spins. The list leaves out further states, from +2.9 up.", "An order of the f orbitals strains the crystal by up to 0.9% and shifts atoms by up to 0.08 Å, which is averaged out in the structure that is given.", "The electrons with a U may settle in several states, and this is the lowest that a search found in this cell. The orbitals with a U have less symmetry than the starting structure, and the atoms were free to follow. A run that starts from free atoms' orbitals, with high parallel spins, ends instead in a metal. That lies 12 meV per atom above the lowest state that a search of the orbitals finds, with both on a starting guess that a learned potential had relaxed and DFT hadn't.", "The crystal has moments on Cu, which has no U, and in our tests on such compounds the gap in r²SCAN+U was typically a third of HSE06's."]}}